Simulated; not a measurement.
{"formula": "MoO3", "space_group": "Pc", "property": "second-order optical susceptibility", "method": {"name": "r²SCAN perturbation theory to third order, for the electrons at low frequency with the ions held", "program": "The DFT code, with our own scripts for the figures over directions", "known_error": "In our tests on 17 crystals with gaps over 1.5 eV in r²SCAN, a main entry was typically 15% from the one measured with infrared light and at worst 3 times it, in NaNO₂, and small entries were far rougher."}, "notes": ["The response has local fields but no excitons, and keeps r²SCAN's own gap, which is about 2.6 eV on its k-mesh, though a mesh can miss the band edges.", "d is half of χ⁽²⁾, in Voigt's notation with x along a, y along b and z normal to both. Symmetry, and Kleinman's at low frequency, gives the entries that aren't listed, and all change sign in the inverted crystal.", "A powder's d is Kurtz and Perry's root mean square over orientations, which ignores phase matching. The largest d is a size, without its sign.", "The remaining notes are on the crystal's structure and ground state.", "The gap in r²SCAN is typically 20 to 30% too narrow, by our tests."], "caution": "The crystal's structure or ground state is in some doubt; see the notes after the results.", "values": {"powder_d_pm_per_V": 35.7, "largest_d_with_pump_and_harmonic_polarised_alike_pm_per_V": 48.0, "light_polarised_for_that_d": "at θ = 3° from z and φ = 0° from x", "d_pm_per_V": {"d33": 47.8, "d11": 35.4, "d12": 32.7, "d32": 2.92, "d13": 2.75, "d31": -0.69}, "refractive_indices_for_light_polarised": {"at θ = 58° from z and φ = 0° from x": 2.112, "at θ = 32° from z and φ = 180° from x": 2.378, "along b": 2.38}, "miller_ratio_pm_per_V": 0.461}, "measured": ["Measured on MoO3 (Pnma): refractive index 2.3."], "structure": {"cell": {"a": 5.341, "b": 5.375, "c": 9.215, "beta": 124.83}, "sites": [["Mo", "2a", 0, 0.2418, 0], ["Mo", "2a", 0.4997, 0.2448, 0.4857], ["O", "2a", 0.2611, 0.4668, 0.4858], ["O", "2a", 0.3242, 0.0316, 0.9849], ["O", "2a", 0.3841, 0.2579, 0.264], ["O", "2a", 0.7641, 0.2426, 0.7688], ["O", "2a", 0.8202, 0.4669, 0.0487], ["O", "2a", 0.8862, 0.0355, 0.5488]], "relaxed_in": "r²SCAN", "starting_structure": "a calculated one from the Materials Project"}, "ground_state": {"method": "r²SCAN", "program": "dft", "energy_above_hull_meV_per_atom": 15, "magnetic_order": "none"}, "notes_on_the_results": {"notes": ["Miller's ratio is the powder's d over the cube of the mean linear susceptibility. The run bounds its own numerical error at 0.04 pm/V in an entry of d.", "The remaining notes are on the crystal's structure and ground state.", "The crystal's relaxation began in space group P1 with 16 atoms in the primitive cell, and ended within 0.03 Å of the higher symmetry of space group Pc.", "The crystal lies 15 meV per atom above another structure of this formula, one from the Materials Project in space group P2_1/c."]}, "run_times": {"this_property": ["r²SCAN DFPT Raman tensors and χ⁽²⁾ with their ground state (16 atoms, 75 k-points, further k-points of its own for the field's response): 3.1 min on 16 vCPUs (AMD EPYC)."]}}